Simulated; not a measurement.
{"formula": "C18H14Br4N2O6", "space_group": "P-1", "property": "electric field gradients and quadrupole couplings", "method": {"name": "r²SCAN+rVV10", "program": "dft", "known_error": "In our tests on 74 crystals, 83 quadrupole couplings of various elements lay typically 10% from the measured ones, and within 25% four times in five, though small ones can be far off."}, "notes": ["The gradients are for atoms at rest. Vzz is the tensor's principal value of largest size. A coupling is the size of eQVzz/h, for the isotope's tabulated quadrupole moment Q (Stone, IAEA, INDC(NDS)-0833, 2021). A site's number counts its element's sites in the structure's order.", "Our tests had no ²H, and no ¹⁴N in a molecule. Where water or a CH₃, NH₃ or NH₄ group turns, a measured coupling is an average, and can be far smaller.", "The remaining notes are on the crystal's structure and ground state.", "In a crystal of molecules, the gap in r²SCAN+rVV10 was typically 35 to 45% narrower than by G₀W₀ in our tests."], "caution": "Some of these results are doubtful; see the notes after them.", "structure": {"cell": {"a": 6.375, "b": 9.093, "c": 9.663, "alpha": 65.5, "beta": 88.25, "gamma": 75.61}, "sites": [["C", "2i", 0.0772, 0.1373, 0.4786], ["C", "2i", 0.0835, 0.4834, 0.9497], ["C", "2i", 0.0914, 0.8962, 0.428], ["C", "2i", 0.1263, 0.3358, 0.9287], ["C", "2i", 0.1686, 0.034, 0.4072], ["C", "2i", 0.1914, 0.7853, 0.3486], ["C", "2i", 0.2041, 0.5987, 0.8724], ["C", "2i", 0.281, 0.3086, 0.8331], ["C", "2i", 0.3542, 0.566, 0.7764], ["H", "2i", 0.0405, 0.2409, 0.9846], ["H", "2i", 0.1121, 1.005, 0.8676], ["H", "2i", 0.1861, 0.7145, 0.8845], ["H", "2i", 0.2291, 0.883, 0.0271], ["H", "2i", 0.3215, 0.1957, 0.8144], ["H", "2i", 0.448, 0.652, 0.7106], ["H", "2i", 0.5035, 0.4013, 0.6819], ["O", "2i", 0.1204, 0.8323, 0.2134], ["O", "2i", 0.2446, 0.9161, 0.9185], ["O", "2i", 0.3386, 0.6571, 0.4245], ["N", "2i", 0.3889, 0.4237, 0.7588], ["Br", "2i", 0.1754, 0.3265, 0.4524], ["Br", "2i", 0.3988, 0.0738, 0.2801]], "relaxed_in": "r²SCAN+rVV10", "starting_structure": "a measured one from the Crystallography Open Database"}, "values": {"sites": {"C1": {"Vzz_1e21_V_per_m2": -2.42, "asymmetry": 0.99}, "C2": {"Vzz_1e21_V_per_m2": 3.49, "asymmetry": 0.34}, "C3": {"Vzz_1e21_V_per_m2": 1.89, "asymmetry": 0.22}, "C4": {"Vzz_1e21_V_per_m2": 3.23, "asymmetry": 0.2}, "C5": {"Vzz_1e21_V_per_m2": -2.3, "asymmetry": 0.89}, "C6": {"Vzz_1e21_V_per_m2": 3.51, "asymmetry": 0.05}, "C7": {"Vzz_1e21_V_per_m2": 3.36, "asymmetry": 0.34}, "C8": {"Vzz_1e21_V_per_m2": -3.35, "asymmetry": 0.88}, "C9": {"Vzz_1e21_V_per_m2": -3.35, "asymmetry": 0.85}, "H1": {"Vzz_1e21_V_per_m2": 2.84, "asymmetry": 0.08, "isotope": "2H", "quadrupole_coupling_size_MHz": 0.196, "highest_NQR_line_MHz": 0.151}, "H2": {"Vzz_1e21_V_per_m2": 3.3, "asymmetry": 0.13, "isotope": "2H", "quadrupole_coupling_size_MHz": 0.228, "highest_NQR_line_MHz": 0.179}, "H3": {"Vzz_1e21_V_per_m2": 2.57, "asymmetry": 0.08, "isotope": "2H", "quadrupole_coupling_size_MHz": 0.177, "highest_NQR_line_MHz": 0.137}, "H4": {"Vzz_1e21_V_per_m2": 3.75, "asymmetry": 0.12, "isotope": "2H", "quadrupole_coupling_size_MHz": 0.259, "highest_NQR_line_MHz": 0.202}, "H5": {"Vzz_1e21_V_per_m2": 2.72, "asymmetry": 0.08, "isotope": "2H", "quadrupole_coupling_size_MHz": 0.188, "highest_NQR_line_MHz": 0.145}, "H6": {"Vzz_1e21_V_per_m2": 2.76, "asymmetry": 0.08, "isotope": "2H", "quadrupole_coupling_size_MHz": 0.19, "highest_NQR_line_MHz": 0.147}, "H7": {"Vzz_1e21_V_per_m2": 1.62, "asymmetry": 0.22, "isotope": "2H", "quadrupole_coupling_size_MHz": 0.112, "highest_NQR_line_MHz": 0.09}, "O1": {"Vzz_1e21_V_per_m2": -12.1, "asymmetry": 0.6, "isotope": "17O", "quadrupole_coupling_size_MHz": 7.48, "highest_NQR_line_MHz": 2.12}, "O2": {"Vzz_1e21_V_per_m2": -13.2, "asymmetry": 0.88, "isotope": "17O", "quadrupole_coupling_size_MHz": 8.16, "highest_NQR_line_MHz": 2.2}, "O3": {"Vzz_1e21_V_per_m2": -11.8, "asymmetry": 0.53, "isotope": "17O", "quadrupole_coupling_size_MHz": 7.28, "highest_NQR_line_MHz": 2.08}, "N": {"Vzz_1e21_V_per_m2": -2.52, "asymmetry": 0.58, "isotope": "14N", "quadrupole_coupling_size_MHz": 1.25, "highest_NQR_line_MHz": 1.12}, "Br1": {"Vzz_1e21_V_per_m2": 78.6, "asymmetry": 0.11, "Vzz_axis": "towards a neighbouring C", "isotope": "79Br", "quadrupole_coupling_size_MHz": 587, "highest_NQR_line_MHz": 294}, "Br2": {"Vzz_1e21_V_per_m2": 79.0, "asymmetry": 0.11, "Vzz_axis": "towards a neighbouring C", "isotope": "79Br", "quadrupole_coupling_size_MHz": 590, "highest_NQR_line_MHz": 295}}}, "ground_state": {"method": "r²SCAN+rVV10", "program": "dft", "energy_above_hull_meV_per_atom": 252, "magnetic_order": "none"}, "notes_on_the_results": {"notes": ["By Löwdin's projections, Br1's p orbital along the axis of Vzz holds 1.17 electrons, and the two across it 1.93 each on average; Br2's p orbital along the axis of Vzz holds 1.15 electrons, and the two across it 1.93 each on average. These counts move charge from anions to cations, so they compare only between sites with like neighbours, and to about 0.03 electron. In our tests such counts followed large changes of a gradient, but not always those of about 10%.", "Where the asymmetry is near 1, Vzz's sign and axis say little."]}, "run_times": {"this_property": ["r²SCAN+rVV10 single point with electric field gradients (44 atoms, 80 k-points): 20 s on 16 vCPUs (AMD EPYC).", "r²SCAN+rVV10 single point (44 atoms, 80 k-points): 33 s on 16 vCPUs (AMD EPYC).", "Together these used 14 vCPU-minutes."]}}